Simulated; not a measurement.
{"step": "CH3C(CH)OH* → CH3C(CH)O* + H*", "face": "RuAl(100)", "about": "Part of a network of reactions for the thermal atomic layer deposition of RuAl on itself. The slab was cut from the crystal at rev-vdW-DF2's lattice (a = 2.993 Å), and is 8.8 Å thick, with its lowest 57% of atoms held and Al outermost. In rev-vdW-DF2 it had the lowest surface energy of 8 endings of 5 low-index faces that aren't polar, each in its smallest cell, at chemical potentials midway between those of the film's equilibria with its two neighbouring solids. In rev-vdW-DF2's tests of this slab with Cl, CO and an adatom, a finer k-mesh than the energies' moved an energy of adsorption by up to 0.02 eV (0.9%), a wider cell (where the site was the same) by 0.02 eV (0.9%), and more held layers by 0.02 eV (1.2%), where the percentages are of those energies' mean size.", "method": "Plane-wave PAW DFT in our DFT code. rev-vdW-DF2 made the structures and vibrations, from starts that learned potentials proposed, and r²SCAN+rVV10, optB88-vdW and RPBE are single points on those structures. optB88-vdW is close kin to rev-vdW-DF2, so their agreement shows little, and RPBE has no dispersion, so it binds large fragments too weakly. A star marks what is adsorbed. Each fragment is alone in its cell on a clean face, where a film that grows is crowded and rough. Energies are electronic, with no zero-point energy unless they say so. The slab is Al48Ru36, with its lowest 48 atoms held, in a cell of 1.07 nm² by 27.5 Å, with a dipole correction. Its k-mesh is 2×2 shifted for structures and 3×3 for energies, which are extrapolated from a Gaussian smearing of 0.2 eV. Each energy had a search for lower electronic states. rev-vdW-DF2's also tested for a magnet, and the other methods have spin only where it found one. Wavenumbers are with the slab held still, so by the reduced mass the stretch of a bond to one of its atoms is too low, by up to about half where that atom is much the lighter. Reactants and products are each at their lowest found, and apart, from runs that aren't among those timed here. Atoms count as bonded within 1.22 times the sum of their covalent radii plus 0.1 Å, and hollows of different stacking aren't told apart.", "search": "The learned potential PET-MAD began 18 scans and 40 guesses with the bonds half made, and refined the lowest, which it also tried at 24 other places. Another learned potential climbed from 32 copies of the lowest tops. DFT tried 1 of the lowest paths, and a lower one may exist. Moves between sites and conformers are taken to be faster than the step. One calculator jumped between all these structures, which is the likely cause of any warning on its trajectory's energy.", "known_errors": ["Against 15 barriers of small molecules on Ru, Rh, Ir and NiAl, derived from measurements (three are those of functionals that match molecular beams, one of them RPBE), the mean absolute error was 0.41 eV (46% of the mean size) in rev-vdW-DF2, 0.50 (55%) in r²SCAN+rVV10, 0.35 (39%) in optB88-vdW and 0.16 (18%) in RPBE. On average rev-vdW-DF2 put the 7 from the gas 0.56 eV (77%) too low, the 5 splittings on the surface 0.29 eV (31%) too low and the 3 recombinations 0.28 eV (22%) too high. In rev-vdW-DF2, 29 differences between them of over 0.2 eV (0.87 on average) were 58% off, and 86% had the right sign. So rev-vdW-DF2 missed our pass mark (0.2 eV and 25%, with differences under 50% off and 85% right in sign). RPBE met it. Trends between faces are barely tested. No measured case had a halogen, a precursor or a large ligand, or was on Mo or a silicide.", "A random 162 steps were searched again on PET-MAD alone, about three times as hard and from another seed. In rev-vdW-DF2 its top was over 0.1 eV lower (about 14% of a typical barrier) in 24, and that much higher in 11. Only 10 of the lower ones were converged saddles that lead to the products, and those were at most 0.5 eV lower.", "As a test of the program alone, VASP made r²SCAN+rVV10 single points on the same structures for 1099 steps of smaller fragments without spin. Its barriers differed from our DFT code's by a mean 0.004 eV (0.6% of their mean size), and by at most 0.03."], "outcome": "The top is a saddle that was converged on DFT's forces, with a negative curvature along its mode. DFT relaxations from its two sides gave the structures before and after it. Those could stop at 0.05 eV/Å, so either may be a shelf and no true minimum.", "top_above_the_reactants_eV": {"rev-vdW-DF2": 0.38, "r²SCAN+rVV10": 0.44, "optB88-vdW": 0.41, "RPBE": 0.47, "range": "0.09 eV, 21% of their mean size (0.06 eV without RPBE)"}, "reaction_energy_eV": {"rev-vdW-DF2": -0.93, "r²SCAN+rVV10": -0.71, "optB88-vdW": -1.07, "RPBE": -0.98, "range": "0.36 eV, 39% of their mean size (0.36 eV without RPBE)", "signs": "agree"}, "rates": {"about": "By transition-state theory, at kT/h over the highest in free energy of the top and the two sides, with no tunnelling, diffusion or count of equivalent paths. Where two fragments meet, a constant is per site, and is to be multiplied by both coverages. The adsorbate's atoms vibrate harmonically on a rigid slab, with imaginary modes and those under 50 cm⁻¹ raised to that, which understates the entropy of what is loosely bound.", "°C": [200, 300, 400], "forward": {"rev-vdW-DF2_zero_point_change_to_the_top_eV": -0.16, "rev-vdW-DF2_prefactor_over_the_top_at_300_°C_per_s": "2.8e+12", "log10_rate_constant_per_s": {"rev-vdW-DF2": [10.1, 10.5, 10.8], "r²SCAN+rVV10": [9.4, 10.0, 10.4], "optB88-vdW": [9.7, 10.2, 10.5], "RPBE": [9.1, 9.7, 10.1], "range": [1.0, 0.8, 0.7], "range_without_RPBE": [0.7, 0.5, 0.4]}}, "backward": {"rev-vdW-DF2_zero_point_change_to_the_top_eV": -0.03, "rev-vdW-DF2_prefactor_over_the_top_at_300_°C_per_s": "4.7e+12", "log10_rate_constant_per_s": {"rev-vdW-DF2": [-0.9, 1.5, 3.2], "r²SCAN+rVV10": [0.7, 2.8, 4.3], "optB88-vdW": [-2.8, -0.1, 1.9], "RPBE": [-2.4, 0.3, 2.1], "range": [3.5, 2.9, 2.4], "range_without_RPBE": [3.5, 2.9, 2.4]}}}, "in_rev-vdW-DF2": {"apart": {"CH3C(CH)OH*": "C to 1 Al; O to 1 Al", "CH3C(CH)O*": "C to 1 Al; O to 1 Al", "H*": "H to 1 Al"}, "along_the_path": {"before": {"eV_against_the_top_on_the_structures_mesh": -0.37, "parting_O8–H9_Å": 0.97, "bonded": "C to 1 Al; O to 1 Al"}, "top": {"eV_against_the_top_on_the_structures_mesh": 0.0, "parting_O8–H9_Å": 1.22, "bonded": "C to 1 Al; O to 1 Al; H to 1 Al"}, "after": {"eV_against_the_top_on_the_structures_mesh": -1.29, "parting_O8–H9_Å": 2.57, "bonded": "C to 1 Al; O to 1 Al; H to 1 Ru"}}, "at_the_top": {"bonds_to_the_slab_Å": {"C1–Al(s)": [1.99], "O8–Al(s)": [1.93], "H9–Al(s)": [1.98]}, "own_bonds_Å": {"C1–H2": 1.1, "C1–C3": 1.34, "C3–C4": 1.49, "C4–H5": 1.1, "C4–H6": 1.1, "C4–H7": 1.1, "C3–O8": 1.42, "O8–H9": 1.22}, "bader_charge_e": -1.29, "bader_charges_e": {"C1": -0.65, "H2": -0.01, "C3": 0.33, "C4": 0.04, "H5": 0.01, "H6": 0.01, "H7": 0.01, "O8": -1.24, "H9": 0.22}, "work_function_eV": {"clean": 3.36, "with_it": 3.48}, "largest_move_of_a_slab_atom_Å": 0.26, "wavenumbers_cm-1": "1164i 51 119 159 187 217 248 335 493 546 638 790 820 897 982 1020 1041 1205 1308 1353 1418 1426 1577 2925 2968 3010 3033", "structure_Å": "C1 0.00 0.00 2.21; H2 -0.11 -0.80 2.96; C3 0.45 1.17 2.70; C4 0.86 1.54 4.09; H5 0.25 2.37 4.47; H6 0.75 0.68 4.77; H7 1.91 1.87 4.11; O8 0.57 2.28 1.83; H9 -0.31 2.17 0.99; Al(s) -0.27 -0.18 0.25; Al(s) 1.46 2.36 0.12"}}, "run_times": ["a search for a fragment's poses with the learned potential PET-MAD (93 atoms): 659 s on 16 vCPUs (AMD EPYC).", "a search for a step's saddles with the learned potential PET-MAD (93 atoms): 1,193 s on 16 vCPUs (AMD EPYC).", "rev-vdW-DF2 search for a saddle and its ends in our DFT code, with the learned potential PET-MAD choosing the steps (93 atoms): 590 s on 16 vCPUs (AMD EPYC).", "rev-vdW-DF2 relaxation of a slab in our DFT code (84 atoms): 28 s on 16 vCPUs (AMD EPYC).", "rev-vdW-DF2 single point on a slab in our DFT code, with a search for lower electronic states, 3 runs (84 to 93 atoms): 16 to 290 s each on 16 vCPUs (AMD EPYC).", "r²SCAN+rVV10 single point on a slab in our DFT code, with a search for lower electronic states, 2 runs (84 to 93 atoms): 105 to 113 s each on 16 vCPUs (AMD EPYC).", "optB88-vdW single point on a slab in our DFT code, with a search for lower electronic states, 2 runs (84 to 93 atoms): 30 to 69 s each on 16 vCPUs (AMD EPYC).", "RPBE single point on a slab in our DFT code, with a search for lower electronic states, 2 runs (84 to 93 atoms): 25 to 47 s each on 16 vCPUs (AMD EPYC).", "searches for saddles and their ends with a learned potential, and not DFT (93 atoms): 22 s on one shared H100.", "rev-vdW-DF2 force constants of an adsorbate by finite differences in our DFT code, 2 runs (93 atoms): 407 to 632 s each on 16 vCPUs (AMD EPYC)."]}